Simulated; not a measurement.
{"formula": "Rb2AcNp2O7", "space_group": "P2_1", "property": "Bader charges", "method": {"name": "r²SCAN+U (U = 1 eV on Np), with Bader's analysis of the density", "program": "our DFT code", "known_error": "In our tests on over 100 crystals, our DFT code's and VASP's mean charges of an element differed by 0.01 e in the median, and by about 0.3 e at most, in perchlorates, where our DFT code's match a calculation with all the electrons."}, "notes": ["Sites are numbered by element in the order of the structure's list, and are given only where an element's atoms differ by 0.05 e or more.", "A Bader charge is not an oxidation state: in a salt it's usually smaller, and in an alloy it also counts how the atoms share the space.", "Our own script averages the atoms' charges, and gives any maximum of the density on a bond between two like atoms of a non-metal or metalloid to those atoms.", "The values leave out spin–orbit coupling.", "The remaining notes are on the crystal's structure and ground state.", "The ground state's moments on neptunium are the spins alone, without the orbital moments that spin–orbit coupling brings. The real moments on neptunium, and their order, may be quite different, or they may vanish.", "With spin–orbit coupling a gap in r²SCAN+U is usually too narrow, so it needn't be nearer the real one than the gap without.", "r²SCAN+U can choose the wrong magnetic order, or give one to a crystal that really has none.", "With a U, an order of the f orbitals can distort a crystal far more than it really does."], "caution": "The crystal's structure or ground state is in some doubt; see the notes after the results.", "structure": {"cell": {"a": 6.138, "b": 6.159, "c": 12.004, "beta": 104.66}, "sites": [["Rb", "2a", 0.0462, 0, 0.1072], ["Rb", "2a", 0.4447, 0.0002, 0.8909], ["Ac", "2a", 0.2605, 0.0373, 0.5001], ["Np", "2a", 0.1479, 0.5013, 0.3142], ["Np", "2a", 0.3471, 0.5028, 0.6964], ["O", "2a", 0.031, 0.689, 0.6861], ["O", "2a", 0.096, 0.5124, 0.1469], ["O", "2a", 0.1534, 0.1887, 0.6852], ["O", "2a", 0.1693, 0.4797, 0.4918], ["O", "2a", 0.4001, 0.7765, 0.3643], ["O", "2a", 0.4567, 0.2823, 0.3637], ["O", "2a", 0.4719, 0.5099, 0.8704]], "relaxed_in": "r²SCAN+U (U = 1 eV on Np)", "starting_structure": "a calculated one from the Alexandria database"}, "values": {"mean_charges_e": {"Rb": 0.85, "Ac": 2.28, "Np": 2.55, "O": -1.3}, "charges_of_unlike_sites_e": {"Np1": 2.64, "Np2": 2.45, "O1": -1.32, "O2": -1.16, "O3": -1.31, "O4": -1.26, "O5": -1.35, "O6": -1.35, "O7": -1.31}, "mean_basin_volumes_Å3": {"Rb": 27.1, "Ac": 21.2, "Np": 16.2, "O": 15.9}}, "ground_state": {"method": "r²SCAN+U", "program": "our DFT code", "energy_above_hull_meV_per_atom": 11, "magnetic_order": "antiferromagnetic", "kind_of_order_is_decided_in_this_method": false}, "notes_on_the_results": {"notes": ["The remaining notes are on the crystal's structure and ground state.", "The crystal's relaxation began in space group I4/mmm with 12 atoms in the primitive cell, and didn't keep that symmetry.", "The magnetic order is undecided, since the lowest states are too close to rank with confidence.", "The gap depends on the order: in r²SCAN+U and on the same k-points, another state, with a net moment of 5.0 μB per formula unit, has a gap that is 0.09 eV narrower.", "Against the structure on which the magnetic orders were first compared, the lowest one's relaxation shifts atoms by up to 0.49 Å."]}, "run_times": {"this_property": ["Our DFT code, r²SCAN+U single point with Bader charges (48 atoms, 48 k-points, spin-polarised): 53 min on 16 vCPUs (Intel Xeon)."]}}